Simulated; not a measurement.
{"formula": "Zr2N2Se", "space_group": "P6_3/mmc", "property": "point defect", "of": {"defect": "interstitial Zr"}, "method": {"name": "r²SCAN supercell at one k-point, searched from several starting structures in PBEsol, relaxed in VASP, given its energies by single points in our DFT code, corrected for its size, and set against HSE06's band edges", "program": "VASP 6.6.1 for the supercells' structures, with our DFT code for their energies, our DFT code for the band edges and the permittivity, and pydefect 0.10.1 for the correction", "known_error": "This sort of defect wasn't checked systematically, but donors' levels deeper than 0.1 eV were 0.4 eV from measured ones on average, and anion vacancies' 0.6 eV; formation energies were 0.5 eV off for Schottky and Frenkel pairs, nearly all in halides, and a like calculation of neutral oxygen vacancies was 0.8 eV off. All those tests but the oxygen vacancies' had VASP's energies for the supercells, and not our DFT code's. The cells weren't relaxed again in our DFT code, which would usually change the energies only slightly. A capture's relaxation and emission peak are more sensitive to that."}, "notes": ["Charges from +4 to 0 were calculated, in a supercell of 70 atoms whose images lie 9.7 Å apart. There, at one mean-value k-point, away from Γ, VASP relaxed 15 defect structures with PBEsol, and then, with r²SCAN, the best at each charge that the defect held. A relaxation stops, often at its first step in the second functional, once it is predicted to gain under 4 meV more in the first or 8 meV in the second, and that gain is counted. One that runs out of steps may have up to 50 meV left. The size correction (after Kumagai and Oba) uses a static permittivity of 21 to 28 by axis.", "N₂ is taken as no richer than at 1000 K and 1 bar, and all else is at 0 K."], "caution": "Some of these results are doubtful; see the notes after them.", "values": {"host_band_gap_eV": 1.16, "stable_charges": [4, 3, 2, 1], "further_charges_may_be_stable": true, "transition_levels": [{"charges": "+4/+3", "above_valence_band_eV": 0.45, "below_conduction_band_eV": 0.7}, {"charges": "+3/+2", "above_valence_band_eV": 0.78, "below_conduction_band_eV": 0.38}, {"charges": "+2/+1", "above_valence_band_eV": null, "below_conduction_band_eV": null}], "formation_energy_with_fermi_level_at_valence_band_top_eV": {"+4": 1.52, "+3": 1.97, "+2": 2.75, "+1": null}, "formation_energy_with_fermi_level_in_mid_gap_eV": 3.7, "growth_for_these_energies": {"favours_the_defect": "most", "chemical_potentials_from_elements_at_0_K_eV": {"Zr": -1.5}, "in_equilibrium_with": ["solid ZrN from our own calculations", "solid Zr₂Se₃ (structure by analogy)"]}, "opposite_growth": {"chemical_potentials_from_elements_at_0_K_eV": {"Zr": -3.36}, "in_equilibrium_with": ["N₂ gas at 1000 K and 1 bar", "solid ZrSe₂ from the Materials Project"], "adds_to_formation_energy_eV": 1.86}, "unpaired_electrons": {"+4": 0, "+3": 1, "+2": null}, "capture_of_a_carrier": {"charge_before": 4, "captures": "electron", "zero_phonon_line_eV": 0.7, "relaxation_energy_eV": null, "mean_phonon_energy_meV": null, "huang_rhys_factor": null, "classical_barrier_to_nonradiative_capture_eV": null, "emission_peak_if_radiative_eV": null, "emission_width_at_300_K_eV": null}}, "structure": {"cell": {"a": 3.653, "c": 13.259}, "sites": [["Zr", "4f", "1/3", "2/3", 0.0982], ["N", "4f", "1/3", "2/3", 0.5658], ["Se", "2b", 0, 0, 0.25]], "relaxed_in": "r²SCAN", "starting_structure": "a calculated one from the Materials Project"}, "ground_state": {"method": "r²SCAN", "program": "our DFT code", "energy_above_hull_meV_per_atom": 0, "magnetic_order": "none"}, "notes_on_the_results": {"notes": ["Aligned by the mean electrostatic potential, HSE06's valence-band top lies 0.34 eV below r²SCAN's, and its conduction-band bottom 0.15 eV above r²SCAN's, whose gap is 0.67 eV with the supercell's settings. Unless it is said below, a deep level stays put while those edges move, so its depth changes by that edge's shift.", "The formation energies and levels are from single points in our DFT code with r²SCAN, at the same k-point, on the structures that VASP relaxed: the perfect cell's and the defect's at charges of +4, +3, +2, +1 and 0, and also as the trapped electron distorts it. The elements' energies are our DFT code's too, as the chemical potentials are. The structures, the spins, the orbitals that decide which states count, the band masses and the relaxation that follows a capture are VASP's. So are r²SCAN's own gap and band edges above.", "The level (+2/+1) isn't given: a further electron may well be held like the one before it, but this method can't show how deeply. It isn't known whether the defect can turn negative.", "At a charge of +4, it has 2 N at 2.18 Å and 3 Se at 2.44 Å. At a charge of +3, with one unpaired electron and 47% of the atoms' spin on one Zr, it has 2 N at 2.25 Å and 3 Se at 2.41 to 2.48 Å. At a charge of +2, with two unpaired electrons and 44% of the atoms' spin on one Zr, it has 2 N at 2.30 Å and 3 Se at 2.43 Å.", "At a charge of 0 it or the atoms near it can rearrange, but the best such structure that was found misses being stable by 0.06 eV where it comes nearest: it has 6 N at 2.27 Å and 6 Zr at 2.70 Å.", "From its element at 0 K, whatever else that would form, it costs 1.50 eV less.", "At a charge of +4 the defect can capture an electron from the conduction-band bottom, which frees 0.70 eV. The energy that the atoms then give to phonons is uncertain, since before they move the captured carrier may lie partly in a band, so it isn't given, and nor is what follows from it. Any error in HSE06's gap passes into these energies. Transitions within Zr's own d or f shells weren't calculated.", "Where Zr has a partly filled d or f shell, its levels are less sure, since r²SCAN misplaces such a shell. The spin isn't settled, since with no unpaired electrons the charge of +2 lies only about 0.09 eV higher than with two.", "These further numbers aren't settled. By r²SCAN's own states, at +4, +3, +2, +1 and 0, the metastable (+1/0) lies 0.22 eV below the conduction-band bottom, and (+2/+1) lies 0.23 eV inside the conduction band.", "Whether a charge more negative than +1 is stable isn't known, since that turns on an energy that this method can't give.", "These numbers aren't settled, and are only for information. With the Fermi level at the valence-band top, the formation energy came out at 3.86 eV or less at a charge of +1 and 5.00 eV or less at 0. A bound isn't a run's energy, but that of the next charge with a weakly bound carrier added.", "The size correction reaches 2.2 eV, so the energy at a charge of +4 is less sure. Each charge's spin was chosen at a k-point that splits degenerate levels, and in PBEsol unless another came close there, so a higher one may be the true one. Only its likeliest places were calculated, so a lower one may have been missed. Only the nearest neighbours are listed, so longer bonds may be left out.", "The remaining notes are on the crystal's structure and ground state.", "Learned potentials relaxed some other structures of this formula and put them higher, and DFT didn't calculate them, so one may still be lower.", "At its size, the gap in r²SCAN is typically 20 to 40% too narrow, by our tests, and can be under half the real one."]}, "run_times": {"this_property": ["Our DFT code, r²SCAN single point (10 atoms, 98 k-points): 6 s on 4 vCPUs (Intel Xeon Platinum 8488C).", "Our DFT code, HSE06 single point with band energies (10 atoms, 128 k-points, bands at 1 k-point): 42 s on 16 vCPUs (Intel Xeon).", "Our DFT code, r²SCAN single point with band energies (10 atoms, 192 k-points, bands at 4 k-points): 6 s on 4 vCPUs (Intel Xeon).", "Our DFT code, r²SCAN DFPT Γ-point phonons, permittivity and Born charges with their ground state (10 atoms, 128 k-points, further k-points of its own for the field's response): 19 s on 16 vCPUs (AMD EPYC).", "pydefect, finite-size charge corrections, 25 runs: 2 to 4 s each on 4 vCPUs, summing to 68 s.", "Our DFT code, r²SCAN single point, 7 runs (1 k-point): from 45 s (70 atoms) to 2.8 min (71 atoms, spin-polarised, charged cell) on 4 vCPUs (Intel Xeon), summing to 11 min.", "Our DFT code, r²SCAN single point with band energies (10 atoms, 192 k-points, bands at 17 k-points): 12 s on 4 vCPUs (Intel Xeon).", "Its runs, timed or not, include those on the perfect crystal, and any on an element, but not those behind its hull of competing phases."]}}